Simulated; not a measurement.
{"material": "amorphous HfTiO₄ on 4H-SiC", "family": "amorphous insulators on GaN and silicon carbide", "design": {"channel": "4H-SiC", "host": "Hf", "guest": "Ti", "share": 0.5, "nitrogen": 0}, "what": "one periodic stack of amorphous HfTiO₄ and 4H-SiC(0001), with two interfaces", "formula": "Hf16Ti16C120H24O76Si120", "method": "Quenched from the melt with the learned potential PET-MAD, and partly relaxed in r²SCAN with the channel's inner planes held. The barriers use this stack's line-up, HSE06 edges for the channel, and dielectric-dependent PBE0 edges for the vibrating glass. The channel is two mirrored halves, whose backs are capped with hydrogen and face each other across a gap.", "check_against_measurements": {"summary": "Barriers for holes were compared with 18 photoemission values from three groups, mostly of simple oxides on GaN. A change of insulator within one group's values was 0.63 eV off, against 1.03 eV for predicting no change, but among the metal oxides alone it was hardly better than predicting no change. Barriers for electrons failed the same check (1.6 eV off, no better than no change), and oxynitrides, the interface's own dipole and the other properties are unchecked.", "properties": {"barrier for holes": {"bar": "missed, with an error in a change of 0.63 eV, where 0.5 was allowed and predicting no change gives 1.03", "least_change_taken_as_resolved": "0.65 eV"}}, "failed": {"barrier for electrons": "an error in a change of 1.63 eV, against a bar of 0.50 and 1.60 for predicting no change"}}, "known_limit": "Against 12 measured cases on GaN and SiC, ten of this method's conduction edges were within about 0.8 eV, as often high as low. MgO's was about 3 eV too low, and that of an oxide of Al and Ti 1.5 eV too high. So a change in the barrier for electrons between insulators was no better than predicting none.", "caveats": ["By our own rule, a cell is partly crystallised if its cations' strongest Bragg peak is over half a perfect crystal's. Glassy ones have 0.15 to 0.4 of it, and some lie between.", "The hybrid's gaps of these glasses can miss those of real films by about 2 eV either way. Silica's is 9.9 eV against a measured 8.9 (Afanas'ev and Stesmans, 2000), and MgO's barriers on GaN are 2.3 eV for holes and 0.1 for electrons, against a measured 1.2 and 2.8 (Supardan and colleagues, 2019)."], "against_photoemission": "This very pair wasn't compared. In the check's Al₂Hf₂O₇ on 4H-SiC, the insulator's conduction edge over the channel's valence edge is 0.24 eV below one group's measured value, and the barrier for holes is 1.01 eV above one group's measured value. In the check's HfO₂ on 4H-SiC, the insulator's conduction edge over the channel's valence edge is 0.23 eV above one group's measured value, and the barrier for holes is 0.57 eV above one group's measured value. This design may miss by another amount.", "quench_ps": 14.1, "partly_crystallised": false, "strongest_bragg_peak_of_the_cations": 0.44, "barriers_ev": {"electrons": -0.08, "holes": 2.072}, "r2scan_gap_at_one_k_point_ev": 1.863, "largest_force_left_ev_angstrom": 0.268, "structure_from_learned_potential": {"lattice_angstrom": [[9.228, 5.328, 0.0], [-9.228, 5.328, 0.0], [0.0, 0.0, 43.116]], "sites_fractional": [["Si", 0.0043, 0.5008, 0.6339], ["Si", 0.1679, 0.8359, 0.6357], ["Si", 0.9934, 0.9977, 0.6358], ["Si", 0.1665, 0.3362, 0.6364], ["Si", 0.3362, 0.673, 0.6353], ["Si", 0.3296, 0.1609, 0.6377], ["Si", 0.5014, 0.5024, 0.6362], ["Si", 0.6671, 0.8379, 0.636], ["Si", 0.5073, 0.0063, 0.634], ["Si", 0.6687, 0.3319, 0.6352], ["Si", 0.8348, 0.6625, 0.6371], ["Si", 0.8395, 0.1728, 0.6365], ["C", 0.1683, 0.6701, 0.6206], ["C", 0.3356, 0.0008, 0.6212], ["C", 0.1655, 0.1661, 0.6229], ["C", 0.3347, 0.5025, 0.6219], ["C", 0.5029, 0.8369, 0.6202], ["C", 0.4981, 0.3314, 0.6227], ["C", 0.6701, 0.6695, 0.6224], ["C", 0.8322, 0.0029, 0.6208], ["C", 0.6725, 0.1703, 0.6201], ["C", 0.8346, 0.4992, 0.6209], ["C", 0.9988, 0.8324, 0.6218], ["C", 0.003, 0.3352, 0.62], ["Si", 0.167, 0.6675, 0.5771], ["Si", 0.3335, 0.0002, 0.5773], ["Si", 0.1665, 0.1666, 0.5781], ["Si", 0.3334, 0.5003, 0.5777], ["Si", 0.5007, 0.834, 0.5769], ["Si", 0.499, 0.3325, 0.578], ["Si", 0.6677, 0.6675, 0.5779], ["Si", 0.8328, 0.0006, 0.5773], ["Si", 0.6681, 0.1674, 0.5769], ["Si", 0.8333, 0.4999, 0.5772], ["Si", 0.9993, 0.8328, 0.5777], ["Si", 0.0003, 0.3332, 0.5769], ["C", 0.1667, 0.5, 0.5627], ["C", 0.3333, 0.8333, 0.5627], ["C", 0.1667, 1.0, 0.5627], ["C", 0.3333, 0.3333, 0.5627], ["C", 0.5, 0.6667, 0.5627], ["C", 0.5, 0.1667, 0.5627], ["C", 0.6667, 0.5, 0.5627], ["C", 0.8333, 0.8333, 0.5627], ["C", 0.6667, 1.0, 0.5627], ["C", 0.8333, 0.3333, 0.5627], ["C", 0.0, 0.6667, 0.5627], ["C", 0.0, 0.1667, 0.5627], ["Si", 0.1667, 0.5, 0.5188], ["Si", 0.3333, 0.8333, 0.5188], ["Si", 0.1667, 1.0, 0.5188], ["Si", 0.3333, 0.3333, 0.5188], ["Si", 0.5, 0.6667, 0.5188], ["Si", 0.5, 0.1667, 0.5188], ["Si", 0.6667, 0.5, 0.5188], ["Si", 0.8333, 0.8333, 0.5188], ["Si", 0.6667, 1.0, 0.5188], ["Si", 0.8333, 0.3333, 0.5188], ["Si", 0.0, 0.6667, 0.5188], ["Si", 0.0, 0.1667, 0.5188], ["C", 0.1667, 0.6667, 0.5042], ["C", 0.3333, 0.0, 0.5042], ["C", 0.1667, 0.1667, 0.5042], ["C", 0.3333, 0.5, 0.5042], ["C", 0.5, 0.8333, 0.5042], ["C", 0.5, 0.3333, 0.5042], ["C", 0.6667, 0.6667, 0.5042], ["C", 0.8333, 0.0, 0.5042], ["C", 0.6667, 0.1667, 0.5042], ["C", 0.8333, 0.5, 0.5042], ["C", 0.0, 0.8333, 0.5042], ["C", 0.0, 0.3333, 0.5042], ["Si", 0.1667, 0.6667, 0.4604], ["Si", 0.3333, 0.0, 0.4604], ["Si", 0.1667, 0.1667, 0.4604], ["Si", 0.3333, 0.5, 0.4604], ["Si", 0.5, 0.8333, 0.4604], ["Si", 0.5, 0.3333, 0.4604], ["Si", 0.6667, 0.6667, 0.4604], ["Si", 0.8333, 0.0, 0.4604], ["Si", 0.6667, 0.1667, 0.4604], ["Si", 0.8333, 0.5, 0.4604], ["Si", 0.0, 0.8333, 0.4604], ["Si", 0.0, 0.3333, 0.4604], ["C", 1.0, 0.5, 0.4459], ["C", 0.1667, 0.8333, 0.4459], ["C", 0.0, 0.0, 0.4459], ["C", 0.1667, 0.3333, 0.4459], ["C", 0.3333, 0.6667, 0.4459], ["C", 0.3333, 0.1667, 0.4459], ["C", 0.5, 0.5, 0.4459], ["C", 0.6667, 0.8333, 0.4459], ["C", 0.5, 1.0, 0.4459], ["C", 0.6667, 0.3333, 0.4459], ["C", 0.8333, 0.6667, 0.4459], ["C", 0.8333, 0.1667, 0.4459], ["Si", 1.0, 0.5, 0.402], ["Si", 0.1667, 0.8333, 0.402], ["Si", 0.0, 0.0, 0.402], ["Si", 0.1667, 0.3333, 0.402], ["Si", 0.3333, 0.6667, 0.402], ["Si", 0.3333, 0.1667, 0.402], ["Si", 0.5, 0.5, 0.402], ["Si", 0.6667, 0.8333, 0.402], ["Si", 0.5, 1.0, 0.402], ["Si", 0.6667, 0.3333, 0.402], ["Si", 0.8333, 0.6667, 0.402], ["Si", 0.8333, 0.1667, 0.402], ["C", 0.1667, 0.6667, 0.3874], ["C", 0.3333, 0.0, 0.3874], ["C", 0.1667, 0.1667, 0.3874], ["C", 0.3333, 0.5, 0.3874], ["C", 0.5, 0.8333, 0.3874], ["C", 0.5, 0.3333, 0.3874], ["C", 0.6667, 0.6667, 0.3874], ["C", 0.8333, 0.0, 0.3874], ["C", 0.6667, 0.1667, 0.3874], ["C", 0.8333, 0.5, 0.3874], ["C", 0.0, 0.8333, 0.3874], ["C", 0.0, 0.3333, 0.3874], ["H", 0.1667, 0.6667, 0.3626], ["H", 0.3333, 0.0, 0.3626], ["H", 0.1667, 0.1667, 0.3626], ["H", 0.3333, 0.5, 0.3626], ["H", 0.5, 0.8333, 0.3626], ["H", 0.5, 0.3333, 0.3626], ["H", 0.6667, 0.6667, 0.3626], ["H", 0.8333, 0.0, 0.3626], ["H", 0.6667, 0.1667, 0.3626], ["H", 0.8333, 0.5, 0.3626], ["H", 0.0, 0.8333, 0.3626], ["H", 0.0, 0.3333, 0.3626], ["Si", 0.9995, 0.5045, 0.999], ["Si", 0.1688, 0.8405, 0.999], ["Si", 0.0014, 0.0057, 0.0005], ["Si", 0.1709, 0.3361, 0.9989], ["Si", 0.3336, 0.6702, 0.0004], ["Si", 0.3338, 0.1696, 0.9989], ["Si", 0.4999, 0.5051, 0.9999], ["Si", 0.6636, 0.8377, 0.0008], ["Si", 0.5011, 0.0066, 0.0012], ["Si", 0.67, 0.3433, 0.9997], ["Si", 0.8341, 0.6752, 0.0], ["Si", 0.833, 0.1729, 0.9987], ["C", 0.1663, 0.6711, 0.0134], ["C", 0.3341, 0.0049, 0.0146], ["C", 0.1684, 0.1699, 0.0146], ["C", 0.3339, 0.5031, 0.0147], ["C", 0.4992, 0.838, 0.0152], ["C", 0.5, 0.3376, 0.0138], ["C", 0.6657, 0.6711, 0.0147], ["C", 0.8323, 0.0052, 0.0139], ["C", 0.6692, 0.1746, 0.0144], ["C", 0.8357, 0.508, 0.0146], ["C", 0.0014, 0.8384, 0.0145], ["C", 0.0021, 0.3369, 0.0131], ["Si", 0.1663, 0.6674, 0.0578], ["Si", 0.3331, 0.0009, 0.0583], ["Si", 0.1672, 0.1673, 0.0582], ["Si", 0.3333, 0.5001, 0.0583], ["Si", 0.4998, 0.8339, 0.0586], ["Si", 0.4998, 0.3339, 0.058], ["Si", 0.6663, 0.6671, 0.0585], ["Si", 0.8331, 0.0012, 0.0581], ["Si", 0.6675, 0.1683, 0.0582], ["Si", 0.8339, 0.5015, 0.0582], ["Si", 0.0004, 0.834, 0.0582], ["Si", 0.0004, 0.3337, 0.0576], ["C", 0.1667, 0.5, 0.0729], ["C", 0.3333, 0.8333, 0.0729], ["C", 0.1667, 1.0, 0.0729], ["C", 0.3333, 0.3333, 0.0729], ["C", 0.5, 0.6667, 0.0729], ["C", 0.5, 0.1667, 0.0729], ["C", 0.6667, 0.5, 0.0729], ["C", 0.8333, 0.8333, 0.0729], ["C", 0.6667, 1.0, 0.0729], ["C", 0.8333, 0.3333, 0.0729], ["C", 0.0, 0.6667, 0.0729], ["C", 0.0, 0.1667, 0.0729], ["Si", 0.1667, 0.5, 0.1168], ["Si", 0.3333, 0.8333, 0.1168], ["Si", 0.1667, 1.0, 0.1168], ["Si", 0.3333, 0.3333, 0.1168], ["Si", 0.5, 0.6667, 0.1168], ["Si", 0.5, 0.1667, 0.1168], ["Si", 0.6667, 0.5, 0.1168], ["Si", 0.8333, 0.8333, 0.1168], ["Si", 0.6667, 1.0, 0.1168], ["Si", 0.8333, 0.3333, 0.1168], ["Si", 0.0, 0.6667, 0.1168], ["Si", 0.0, 0.1667, 0.1168], ["C", 0.1667, 0.6667, 0.1314], ["C", 0.3333, 0.0, 0.1314], ["C", 0.1667, 0.1667, 0.1314], ["C", 0.3333, 0.5, 0.1314], ["C", 0.5, 0.8333, 0.1314], ["C", 0.5, 0.3333, 0.1314], ["C", 0.6667, 0.6667, 0.1314], ["C", 0.8333, 0.0, 0.1314], ["C", 0.6667, 0.1667, 0.1314], ["C", 0.8333, 0.5, 0.1314], ["C", 0.0, 0.8333, 0.1314], ["C", 0.0, 0.3333, 0.1314], ["Si", 0.1667, 0.6667, 0.1752], ["Si", 0.3333, 0.0, 0.1752], ["Si", 0.1667, 0.1667, 0.1752], ["Si", 0.3333, 0.5, 0.1752], ["Si", 0.5, 0.8333, 0.1752], ["Si", 0.5, 0.3333, 0.1752], ["Si", 0.6667, 0.6667, 0.1752], ["Si", 0.8333, 0.0, 0.1752], ["Si", 0.6667, 0.1667, 0.1752], ["Si", 0.8333, 0.5, 0.1752], ["Si", 0.0, 0.8333, 0.1752], ["Si", 0.0, 0.3333, 0.1752], ["C", 1.0, 0.5, 0.1897], ["C", 0.1667, 0.8333, 0.1897], ["C", 0.0, 0.0, 0.1897], ["C", 0.1667, 0.3333, 0.1897], ["C", 0.3333, 0.6667, 0.1897], ["C", 0.3333, 0.1667, 0.1897], ["C", 0.5, 0.5, 0.1897], ["C", 0.6667, 0.8333, 0.1897], ["C", 0.5, 1.0, 0.1897], ["C", 0.6667, 0.3333, 0.1897], ["C", 0.8333, 0.6667, 0.1897], ["C", 0.8333, 0.1667, 0.1897], ["Si", 1.0, 0.5, 0.2336], ["Si", 0.1667, 0.8333, 0.2336], ["Si", 0.0, 0.0, 0.2336], ["Si", 0.1667, 0.3333, 0.2336], ["Si", 0.3333, 0.6667, 0.2336], ["Si", 0.3333, 0.1667, 0.2336], ["Si", 0.5, 0.5, 0.2336], ["Si", 0.6667, 0.8333, 0.2336], ["Si", 0.5, 1.0, 0.2336], ["Si", 0.6667, 0.3333, 0.2336], ["Si", 0.8333, 0.6667, 0.2336], ["Si", 0.8333, 0.1667, 0.2336], ["C", 0.1667, 0.6667, 0.2482], ["C", 0.3333, 0.0, 0.2482], ["C", 0.1667, 0.1667, 0.2482], ["C", 0.3333, 0.5, 0.2482], ["C", 0.5, 0.8333, 0.2482], ["C", 0.5, 0.3333, 0.2482], ["C", 0.6667, 0.6667, 0.2482], ["C", 0.8333, 0.0, 0.2482], ["C", 0.6667, 0.1667, 0.2482], ["C", 0.8333, 0.5, 0.2482], ["C", 0.0, 0.8333, 0.2482], ["C", 0.0, 0.3333, 0.2482], ["H", 0.1667, 0.6667, 0.273], ["H", 0.3333, 0.0, 0.273], ["H", 0.1667, 0.1667, 0.273], ["H", 0.3333, 0.5, 0.273], ["H", 0.5, 0.8333, 0.273], ["H", 0.5, 0.3333, 0.273], ["H", 0.6667, 0.6667, 0.273], ["H", 0.8333, 0.0, 0.273], ["H", 0.6667, 0.1667, 0.273], ["H", 0.8333, 0.5, 0.273], ["H", 0.0, 0.8333, 0.273], ["H", 0.0, 0.3333, 0.273], ["O", 0.5948, 0.2083, 0.8436], ["O", 0.7301, 0.2596, 0.91], ["O", 0.9822, 0.2538, 0.7842], ["Ti", 0.9274, 0.7765, 0.7494], ["O", 0.2957, 0.3278, 0.7828], ["O", 0.5133, 0.512, 0.6738], ["O", 0.1644, 0.3716, 0.7367], ["O", 0.1762, 0.8589, 0.9615], ["O", 0.4862, 0.4999, 0.7439], ["O", 0.4923, 0.6148, 0.8013], ["O", 0.1927, 0.3248, 0.8469], ["Ti", 0.8306, 0.9514, 0.7045], ["O", 0.9334, 0.1444, 0.7264], ["O", 0.3945, 0.6972, 0.7347], ["Ti", 0.3721, 0.8604, 0.8763], ["O", 0.8253, 0.1792, 0.9596], ["Hf", 0.0925, 0.1569, 0.7588], ["Hf", 0.4767, 0.247, 0.8723], ["O", 0.9603, 0.4451, 0.7262], ["O", 0.559, 0.9688, 0.7879], ["O", 0.4204, 0.1561, 0.7882], ["O", 0.102, 0.0824, 0.8044], ["Hf", 0.1208, 0.6983, 0.8101], ["O", 0.6735, 0.6934, 0.9131], ["Ti", 0.0203, 0.3285, 0.7032], ["Ti", 0.9703, 0.5992, 0.7031], ["O", 0.9421, 0.5104, 0.7883], ["O", 0.2788, 0.6601, 0.7924], ["O", 0.2062, 0.8153, 0.8942], ["Ti", 0.4983, 0.0802, 0.8133], ["O", 0.9861, 0.4924, 0.9611], ["O", 0.5671, 0.9538, 0.8544], ["Hf", 0.778, 0.01, 0.8599], ["O", 0.9074, 0.9209, 0.8589], ["O", 0.3303, 0.1703, 0.9605], ["Ti", 0.7862, 0.4023, 0.7628], ["O", 0.744, 0.2422, 0.7928], ["O", 0.7361, 0.6446, 0.844], ["Ti", 0.6236, 0.5521, 0.8112], ["O", 0.0526, 0.8181, 0.7842], ["Hf", 0.2083, 0.9695, 0.923], ["O", 0.0344, 0.3847, 0.9036], ["Ti", 0.9003, 0.346, 0.9319], ["O", 0.5059, 0.3726, 0.9102], ["O", 0.7837, 0.6995, 0.7843], ["O", 0.3346, 0.886, 0.8277], ["Hf", 0.9106, 0.8776, 0.8121], ["O", 0.6669, 0.9578, 0.7264], ["O", 0.1615, 0.8413, 0.6737], ["Ti", 0.8951, 0.7289, 0.8736], ["O", 0.9624, 0.9811, 0.6732], ["O", 0.8581, 0.1877, 0.6743], ["Hf", 0.6132, 0.0546, 0.9252], ["O", 0.683, 0.3679, 0.9622], ["O", 0.8802, 0.2085, 0.8454], ["Ti", 0.2666, 0.2344, 0.8246], ["O", 0.7657, 0.7679, 0.7219], ["O", 0.0787, 0.7576, 0.7267], ["O", 0.5293, 0.0256, 0.6718], ["O", 0.274, 0.1594, 0.7373], ["Hf", 0.4824, 0.7908, 0.8179], ["Hf", 0.6925, 0.5159, 0.9312], ["Hf", 0.76, 0.0821, 0.7648], ["O", 0.7123, 0.8814, 0.8208], ["O", 0.0157, 0.5011, 0.6719], ["O", 0.9947, 0.0045, 0.9628], ["O", 0.9922, 0.8635, 0.9094], ["O", 0.4372, 0.0594, 0.901], ["O", 0.3454, 0.6687, 0.9631], ["O", 0.6375, 0.4178, 0.781], ["Hf", 0.473, 0.8459, 0.7035], ["O", 0.4794, 0.8398, 0.9101], ["Hf", 0.3271, 0.5344, 0.7624], ["O", 0.8377, 0.5666, 0.8978], ["Hf", 0.1882, 0.4738, 0.8715], ["O", 0.3935, 0.9918, 0.7194], ["O", 0.7081, 0.219, 0.7358], ["Ti", 0.5776, 0.1829, 0.704], ["O", 0.2267, 0.166, 0.9078], ["O", 0.6581, 0.8368, 0.9622], ["O", 0.7742, 0.0048, 0.9078], ["O", 0.1898, 0.3308, 0.9613], ["Hf", 0.4755, 0.6677, 0.931], ["Hf", 0.6335, 0.5504, 0.7105], ["O", 0.823, 0.6873, 0.962], ["O", 0.8792, 0.9782, 0.7723], ["Ti", 0.2199, 0.9846, 0.7068], ["Ti", 0.3156, 0.3148, 0.9329], ["O", 0.154, 0.3416, 0.6742], ["O", 0.6706, 0.3199, 0.6732], ["O", 0.6614, 0.8516, 0.6744], ["O", 0.018, 0.7557, 0.8427], ["O", 0.3321, 0.4905, 0.9079], ["O", 0.3139, 0.1299, 0.6758], ["O", 0.3484, 0.6819, 0.859], ["O", 0.5015, 0.5095, 0.9609], ["O", 0.5467, 0.3239, 0.722], ["Ti", 0.9302, 0.3363, 0.8139], ["Ti", 0.4321, 0.2945, 0.7588], ["O", 0.0348, 0.9634, 0.7292], ["O", 0.2969, 0.1168, 0.8504], ["O", 0.4774, 0.385, 0.8358], ["O", 0.8168, 0.5653, 0.7335], ["O", 0.5087, 0.017, 0.9638], ["Hf", 0.8384, 0.8819, 0.9332], ["O", 0.8336, 0.634, 0.6754], ["O", 0.3477, 0.6997, 0.6722], ["O", 0.067, 0.5087, 0.8377]]}, "structure_after_r2scan": {"lattice_angstrom": [[9.228, 5.328, 0.0], [-9.228, 5.328, 0.0], [0.0, 0.0, 43.116]], "sites_fractional": [["Si", 0.003, 0.496, 0.6343], ["Si", 0.1668, 0.834, 0.6357], ["Si", 0.9959, 0.9949, 0.6366], ["Si", 0.1646, 0.3318, 0.6366], ["Si", 0.3359, 0.6688, 0.6357], ["Si", 0.3321, 0.1601, 0.6377], ["Si", 0.5009, 0.4998, 0.6363], ["Si", 0.6701, 0.8336, 0.6342], ["Si", 0.5036, 0.9987, 0.635], ["Si", 0.6676, 0.328, 0.6352], ["Si", 0.8339, 0.658, 0.6366], ["Si", 0.8374, 0.1666, 0.6358], ["C", 0.1675, 0.6669, 0.6215], ["C", 0.3353, 0.9982, 0.6212], ["C", 0.1666, 0.1634, 0.6232], ["C", 0.3333, 0.4989, 0.6223], ["C", 0.5026, 0.8327, 0.6206], ["C", 0.4989, 0.3299, 0.6227], ["C", 0.6693, 0.6644, 0.6217], ["C", 0.8354, 0.0002, 0.6205], ["C", 0.6692, 0.1642, 0.6208], ["C", 0.8342, 0.4947, 0.6209], ["C", 0.9979, 0.8295, 0.6218], ["C", 0.0015, 0.3313, 0.62], ["Si", 0.1668, 0.6669, 0.5774], ["Si", 0.3336, 0.9998, 0.5774], ["Si", 0.1666, 0.166, 0.5782], ["Si", 0.3331, 0.4997, 0.5778], ["Si", 0.5004, 0.8334, 0.577], ["Si", 0.4992, 0.3322, 0.5779], ["Si", 0.6675, 0.6663, 0.5775], ["Si", 0.834, 0.0004, 0.5771], ["Si", 0.6674, 0.1661, 0.5772], ["Si", 0.8333, 0.4989, 0.5772], ["Si", 0.999, 0.8324, 0.5776], ["Si", 0.0, 0.3327, 0.5769], ["C", 0.1667, 0.5, 0.5627], ["C", 0.3333, 0.8333, 0.5627], ["C", 0.1667, 1.0, 0.5627], ["C", 0.3333, 0.3333, 0.5627], ["C", 0.5, 0.6667, 0.5627], ["C", 0.5, 0.1667, 0.5627], ["C", 0.6667, 0.5, 0.5627], ["C", 0.8333, 0.8333, 0.5627], ["C", 0.6667, 1.0, 0.5627], ["C", 0.8333, 0.3333, 0.5627], ["C", 0.0, 0.6667, 0.5627], ["C", 0.0, 0.1667, 0.5627], ["Si", 0.1667, 0.5, 0.5188], ["Si", 0.3333, 0.8333, 0.5188], ["Si", 0.1667, 1.0, 0.5188], ["Si", 0.3333, 0.3333, 0.5188], ["Si", 0.5, 0.6667, 0.5188], ["Si", 0.5, 0.1667, 0.5188], ["Si", 0.6667, 0.5, 0.5188], ["Si", 0.8333, 0.8333, 0.5188], ["Si", 0.6667, 1.0, 0.5188], ["Si", 0.8333, 0.3333, 0.5188], ["Si", 0.0, 0.6667, 0.5188], ["Si", 0.0, 0.1667, 0.5188], ["C", 0.1667, 0.6667, 0.5042], ["C", 0.3333, 0.0, 0.5042], ["C", 0.1667, 0.1667, 0.5042], ["C", 0.3333, 0.5, 0.5042], ["C", 0.5, 0.8333, 0.5042], ["C", 0.5, 0.3333, 0.5042], ["C", 0.6667, 0.6667, 0.5042], ["C", 0.8333, 0.0, 0.5042], ["C", 0.6667, 0.1667, 0.5042], ["C", 0.8333, 0.5, 0.5042], ["C", 0.0, 0.8333, 0.5042], ["C", 0.0, 0.3333, 0.5042], ["Si", 0.1667, 0.6667, 0.4604], ["Si", 0.3333, 0.0, 0.4604], ["Si", 0.1667, 0.1667, 0.4604], ["Si", 0.3333, 0.5, 0.4604], ["Si", 0.5, 0.8333, 0.4604], ["Si", 0.5, 0.3333, 0.4604], ["Si", 0.6667, 0.6667, 0.4604], ["Si", 0.8333, 0.0, 0.4604], ["Si", 0.6667, 0.1667, 0.4604], ["Si", 0.8333, 0.5, 0.4604], ["Si", 0.0, 0.8333, 0.4604], ["Si", 0.0, 0.3333, 0.4604], ["C", 1.0, 0.5, 0.4459], ["C", 0.1667, 0.8333, 0.4459], ["C", 0.0, 0.0, 0.4459], ["C", 0.1667, 0.3333, 0.4459], ["C", 0.3333, 0.6667, 0.4459], ["C", 0.3333, 0.1667, 0.4459], ["C", 0.5, 0.5, 0.4459], ["C", 0.6667, 0.8333, 0.4459], ["C", 0.5, 1.0, 0.4459], ["C", 0.6667, 0.3333, 0.4459], ["C", 0.8333, 0.6667, 0.4459], ["C", 0.8333, 0.1667, 0.4459], ["Si", 1.0, 0.5, 0.402], ["Si", 0.1667, 0.8333, 0.402], ["Si", 0.0, 0.0, 0.402], ["Si", 0.1667, 0.3333, 0.402], ["Si", 0.3333, 0.6667, 0.402], ["Si", 0.3333, 0.1667, 0.402], ["Si", 0.5, 0.5, 0.402], ["Si", 0.6667, 0.8333, 0.402], ["Si", 0.5, 1.0, 0.402], ["Si", 0.6667, 0.3333, 0.402], ["Si", 0.8333, 0.6667, 0.402], ["Si", 0.8333, 0.1667, 0.402], ["C", 0.1667, 0.6667, 0.3874], ["C", 0.3333, 0.0, 0.3874], ["C", 0.1667, 0.1667, 0.3874], ["C", 0.3333, 0.5, 0.3874], ["C", 0.5, 0.8333, 0.3874], ["C", 0.5, 0.3333, 0.3874], ["C", 0.6667, 0.6667, 0.3874], ["C", 0.8333, 0.0, 0.3874], ["C", 0.6667, 0.1667, 0.3874], ["C", 0.8333, 0.5, 0.3874], ["C", 0.0, 0.8333, 0.3874], ["C", 0.0, 0.3333, 0.3874], ["H", 0.1667, 0.6667, 0.3626], ["H", 0.3333, 0.0, 0.3626], ["H", 0.1667, 0.1667, 0.3626], ["H", 0.3333, 0.5, 0.3626], ["H", 0.5, 0.8333, 0.3626], ["H", 0.5, 0.3333, 0.3626], ["H", 0.6667, 0.6667, 0.3626], ["H", 0.8333, 0.0, 0.3626], ["H", 0.6667, 0.1667, 0.3626], ["H", 0.8333, 0.5, 0.3626], ["H", 0.0, 0.8333, 0.3626], ["H", 0.0, 0.3333, 0.3626], ["Si", 0.9971, 0.5006, 0.9986], ["Si", 0.1655, 0.8364, 0.9997], ["Si", 0.9981, 0.0015, 0.0003], ["Si", 0.1685, 0.3318, 0.9989], ["Si", 0.3308, 0.6662, 0.0007], ["Si", 0.3312, 0.1652, 0.9993], ["Si", 0.4973, 0.5009, 0.0004], ["Si", 0.661, 0.834, 0.0006], ["Si", 0.4978, 0.0021, 0.0013], ["Si", 0.668, 0.3388, 0.9996], ["Si", 0.8312, 0.6711, 0.0], ["Si", 0.8295, 0.1699, 0.9981], ["C", 0.1636, 0.6672, 0.0134], ["C", 0.3317, 0.0012, 0.0149], ["C", 0.1656, 0.1658, 0.0145], ["C", 0.3314, 0.4994, 0.0148], ["C", 0.4969, 0.8346, 0.0152], ["C", 0.4984, 0.3339, 0.0136], ["C", 0.6635, 0.668, 0.0147], ["C", 0.83, 0.0028, 0.0134], ["C", 0.6664, 0.1708, 0.0142], ["C", 0.8336, 0.5044, 0.0142], ["C", 0.9982, 0.8349, 0.0145], ["C", 0.9996, 0.3335, 0.0125], ["Si", 0.1656, 0.6665, 0.0578], ["Si", 0.3328, 0.0003, 0.0584], ["Si", 0.1666, 0.1664, 0.0582], ["Si", 0.3329, 0.4994, 0.0584], ["Si", 0.4995, 0.8333, 0.0586], ["Si", 0.4996, 0.3332, 0.058], ["Si", 0.6659, 0.6667, 0.0584], ["Si", 0.8326, 0.0009, 0.0579], ["Si", 0.6671, 0.1677, 0.0581], ["Si", 0.8337, 0.5011, 0.0581], ["Si", 0.9997, 0.8333, 0.0582], ["Si", 0.9999, 0.333, 0.0575], ["C", 0.1667, 0.5, 0.0729], ["C", 0.3333, 0.8333, 0.0729], ["C", 0.1667, 1.0, 0.0729], ["C", 0.3333, 0.3333, 0.0729], ["C", 0.5, 0.6667, 0.0729], ["C", 0.5, 0.1667, 0.0729], ["C", 0.6667, 0.5, 0.0729], ["C", 0.8333, 0.8333, 0.0729], ["C", 0.6667, 1.0, 0.0729], ["C", 0.8333, 0.3333, 0.0729], ["C", 0.0, 0.6667, 0.0729], ["C", 0.0, 0.1667, 0.0729], ["Si", 0.1667, 0.5, 0.1168], ["Si", 0.3333, 0.8333, 0.1168], ["Si", 0.1667, 1.0, 0.1168], ["Si", 0.3333, 0.3333, 0.1168], ["Si", 0.5, 0.6667, 0.1168], ["Si", 0.5, 0.1667, 0.1168], ["Si", 0.6667, 0.5, 0.1168], ["Si", 0.8333, 0.8333, 0.1168], ["Si", 0.6667, 1.0, 0.1168], ["Si", 0.8333, 0.3333, 0.1168], ["Si", 0.0, 0.6667, 0.1168], ["Si", 0.0, 0.1667, 0.1168], ["C", 0.1667, 0.6667, 0.1314], ["C", 0.3333, 0.0, 0.1314], ["C", 0.1667, 0.1667, 0.1314], ["C", 0.3333, 0.5, 0.1314], ["C", 0.5, 0.8333, 0.1314], ["C", 0.5, 0.3333, 0.1314], ["C", 0.6667, 0.6667, 0.1314], ["C", 0.8333, 0.0, 0.1314], ["C", 0.6667, 0.1667, 0.1314], ["C", 0.8333, 0.5, 0.1314], ["C", 0.0, 0.8333, 0.1314], ["C", 0.0, 0.3333, 0.1314], ["Si", 0.1667, 0.6667, 0.1752], ["Si", 0.3333, 0.0, 0.1752], ["Si", 0.1667, 0.1667, 0.1752], ["Si", 0.3333, 0.5, 0.1752], ["Si", 0.5, 0.8333, 0.1752], ["Si", 0.5, 0.3333, 0.1752], ["Si", 0.6667, 0.6667, 0.1752], ["Si", 0.8333, 0.0, 0.1752], ["Si", 0.6667, 0.1667, 0.1752], ["Si", 0.8333, 0.5, 0.1752], ["Si", 0.0, 0.8333, 0.1752], ["Si", 0.0, 0.3333, 0.1752], ["C", 1.0, 0.5, 0.1897], ["C", 0.1667, 0.8333, 0.1897], ["C", 0.0, 0.0, 0.1897], ["C", 0.1667, 0.3333, 0.1897], ["C", 0.3333, 0.6667, 0.1897], ["C", 0.3333, 0.1667, 0.1897], ["C", 0.5, 0.5, 0.1897], ["C", 0.6667, 0.8333, 0.1897], ["C", 0.5, 1.0, 0.1897], ["C", 0.6667, 0.3333, 0.1897], ["C", 0.8333, 0.6667, 0.1897], ["C", 0.8333, 0.1667, 0.1897], ["Si", 1.0, 0.5, 0.2336], ["Si", 0.1667, 0.8333, 0.2336], ["Si", 0.0, 0.0, 0.2336], ["Si", 0.1667, 0.3333, 0.2336], ["Si", 0.3333, 0.6667, 0.2336], ["Si", 0.3333, 0.1667, 0.2336], ["Si", 0.5, 0.5, 0.2336], ["Si", 0.6667, 0.8333, 0.2336], ["Si", 0.5, 1.0, 0.2336], ["Si", 0.6667, 0.3333, 0.2336], ["Si", 0.8333, 0.6667, 0.2336], ["Si", 0.8333, 0.1667, 0.2336], ["C", 0.1667, 0.6667, 0.2482], ["C", 0.3333, 0.0, 0.2482], ["C", 0.1667, 0.1667, 0.2482], ["C", 0.3333, 0.5, 0.2482], ["C", 0.5, 0.8333, 0.2482], ["C", 0.5, 0.3333, 0.2482], ["C", 0.6667, 0.6667, 0.2482], ["C", 0.8333, 0.0, 0.2482], ["C", 0.6667, 0.1667, 0.2482], ["C", 0.8333, 0.5, 0.2482], ["C", 0.0, 0.8333, 0.2482], ["C", 0.0, 0.3333, 0.2482], ["H", 0.1667, 0.6667, 0.273], ["H", 0.3333, 0.0, 0.273], ["H", 0.1667, 0.1667, 0.273], ["H", 0.3333, 0.5, 0.273], ["H", 0.5, 0.8333, 0.273], ["H", 0.5, 0.3333, 0.273], ["H", 0.6667, 0.6667, 0.273], ["H", 0.8333, 0.0, 0.273], ["H", 0.6667, 0.1667, 0.273], ["H", 0.8333, 0.5, 0.273], ["H", 0.0, 0.8333, 0.273], ["H", 0.0, 0.3333, 0.273], ["O", 0.6059, 0.1932, 0.8384], ["O", 0.7044, 0.2411, 0.9066], ["O", 0.0723, 0.3176, 0.7898], ["Ti", 0.9147, 0.7491, 0.7497], ["O", 0.2979, 0.3086, 0.7856], ["O", 0.5091, 0.5091, 0.674], ["O", 0.1431, 0.3406, 0.7352], ["O", 0.1685, 0.8504, 0.9623], ["O", 0.4584, 0.4846, 0.7455], ["O", 0.471, 0.5885, 0.8032], ["O", 0.2038, 0.3033, 0.8501], ["Ti", 0.8186, 0.9313, 0.7023], ["O", 0.9036, 0.1166, 0.7275], ["O", 0.3304, 0.6582, 0.7369], ["Ti", 0.3575, 0.8357, 0.8785], ["O", 0.8149, 0.1775, 0.9585], ["Hf", 0.074, 0.1449, 0.7608], ["Hf", 0.5144, 0.2391, 0.8737], ["O", 0.9197, 0.4041, 0.7264], ["O", 0.5302, 0.9481, 0.7909], ["O", 0.4011, 0.1312, 0.7875], ["O", 0.096, 0.064, 0.8063], ["Hf", 0.1025, 0.6764, 0.8128], ["O", 0.6629, 0.6813, 0.9129], ["Ti", 0.0031, 0.304, 0.7026], ["Ti", 0.9357, 0.5653, 0.7027], ["O", 0.9296, 0.4968, 0.7892], ["O", 0.2621, 0.6414, 0.7956], ["O", 0.1992, 0.7953, 0.8987], ["Ti", 0.4553, 0.0509, 0.8175], ["O", 0.9814, 0.4846, 0.9605], ["O", 0.5495, 0.9353, 0.8561], ["Hf", 0.7622, 0.9913, 0.8595], ["O", 0.8908, 0.8993, 0.8583], ["O", 0.3273, 0.1624, 0.9608], ["Ti", 0.7826, 0.3824, 0.7624], ["O", 0.7821, 0.2299, 0.7848], ["O", 0.7483, 0.6361, 0.8386], ["Ti", 0.6065, 0.526, 0.8108], ["O", 0.0274, 0.791, 0.7875], ["Hf", 0.1997, 0.9565, 0.9237], ["O", 0.0146, 0.3672, 0.9038], ["Ti", 0.8814, 0.3441, 0.9311], ["O", 0.4962, 0.3537, 0.9101], ["O", 0.7633, 0.6949, 0.78], ["O", 0.3093, 0.8533, 0.8315], ["Hf", 0.8841, 0.8595, 0.811], ["O", 0.6183, 0.903, 0.7259], ["O", 0.1629, 0.8489, 0.6737], ["Ti", 0.8849, 0.7124, 0.8737], ["O", 0.9788, 0.9822, 0.6751], ["O", 0.852, 0.1726, 0.6739], ["Hf", 0.6066, 0.0397, 0.9257], ["O", 0.6825, 0.36, 0.9616], ["O", 0.8827, 0.181, 0.8417], ["Ti", 0.2643, 0.2088, 0.8252], ["O", 0.7605, 0.7557, 0.7211], ["O", 0.0536, 0.72, 0.7257], ["O", 0.5117, 0.0063, 0.6736], ["O", 0.2518, 0.1506, 0.7369], ["Hf", 0.4612, 0.7641, 0.8203], ["Hf", 0.6783, 0.5058, 0.9319], ["Hf", 0.7054, 0.0368, 0.7618], ["O", 0.6838, 0.8479, 0.8229], ["O", 0.0082, 0.488, 0.6728], ["O", 0.9875, 0.9951, 0.9624], ["O", 0.9831, 0.847, 0.9091], ["O", 0.4275, 0.0436, 0.9011], ["O", 0.3387, 0.6596, 0.9635], ["O", 0.6268, 0.3958, 0.7806], ["Hf", 0.416, 0.8199, 0.7088], ["O", 0.4737, 0.8258, 0.9113], ["Hf", 0.2879, 0.4995, 0.7664], ["O", 0.8177, 0.5438, 0.8979], ["Hf", 0.1784, 0.447, 0.873], ["O", 0.3533, 0.9728, 0.7212], ["O", 0.6532, 0.174, 0.734], ["Ti", 0.5457, 0.1697, 0.7011], ["O", 0.2045, 0.1455, 0.9087], ["O", 0.6532, 0.8308, 0.9619], ["O", 0.7681, 0.9934, 0.9073], ["O", 0.1865, 0.3214, 0.9615], ["Hf", 0.4649, 0.6523, 0.9318], ["Hf", 0.6063, 0.5377, 0.7134], ["O", 0.8165, 0.6793, 0.9618], ["O", 0.8622, 0.9982, 0.7791], ["Ti", 0.199, 0.9838, 0.7056], ["Ti", 0.3043, 0.2955, 0.9328], ["O", 0.1445, 0.3295, 0.6742], ["O", 0.6658, 0.3114, 0.6734], ["O", 0.682, 0.8475, 0.672], ["O", 0.0232, 0.7315, 0.8493], ["O", 0.3204, 0.4728, 0.9091], ["O", 0.3282, 0.1367, 0.6764], ["O", 0.3365, 0.6563, 0.8617], ["O", 0.4982, 0.5023, 0.9612], ["O", 0.5241, 0.3155, 0.721], ["Ti", 0.9432, 0.327, 0.8135], ["Ti", 0.418, 0.2736, 0.7586], ["O", 0.0187, 0.9415, 0.7342], ["O", 0.3338, 0.1046, 0.8485], ["O", 0.494, 0.3768, 0.8383], ["O", 0.7893, 0.5394, 0.7332], ["O", 0.5017, 0.0087, 0.9637], ["Hf", 0.8322, 0.8702, 0.9331], ["O", 0.834, 0.6278, 0.6745], ["O", 0.3458, 0.6912, 0.6729], ["O", 0.0564, 0.4875, 0.8401]]}, "definitions": "The barrier for holes is the channel's valence edge less the insulator's, and that for electrons is the insulator's conduction edge less the channel's. By our own rule, the glass's valence edge passes over one filled level for every 20 anions, which in oxides usually puts it 0.2 to 0.7 eV under the highest, and with nitrogen can put it further. Its conduction edge passes over up to as many empty levels that are spread over fewer than ten atoms.", "run_times": ["r²SCAN and HSE06 on the channel's crystal (8 atoms): 8 s on 16 vCPUs (Intel Xeon).", "melt, quench and vibrations of the glass with PET-MAD, 6 runs (102 atoms): 2,140 to 2,190 s each on 4 vCPUs (AMD EPYC).", "r²SCAN relaxation of the glass in the DFT code, 6 runs (102 atoms): 198 to 529 s each on 16 vCPUs (AMD EPYC, Intel Xeon).", "levels of the glass in the DFT code, once with HSE06 and twice with dielectric-dependent PBE0, 6 runs (102 atoms): 435 to 1,007 s each on 16 vCPUs (AMD EPYC, Intel Xeon).", "melt and quench of the insulator on the channel with PET-MAD, 10 runs (276 atoms): 799 to 1,924 s each on 16 vCPUs (AMD EPYC, Intel Xeon).", "r²SCAN relaxation of the stack in the DFT code, 10 runs (372 atoms): 193 to 363 s each on 16 vCPUs (AMD EPYC, Intel Xeon)."]}